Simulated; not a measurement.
{"formula": "AgF", "space_group": "Fm-3m", "property": "the formation energy and the cohesive energy", "method": {"name": "the RPA on formation and cohesion, starting from the crystal as relaxed in r²SCAN", "program": "VASP 6.6.1", "as_run": ["VASP calculated the energy by the RPA, with exact exchange, on r²SCAN's orbitals, for the structure that r²SCAN relaxed, and moved no atom."], "by_quantity": ["formation energy, cohesive energy: RPA"], "in_general": "Exact exchange plus correlation in the random-phase approximation (RPA), on r²SCAN's orbitals, for the relaxed crystal, its elements and most free atoms, without vibrations. It takes metals and magnets. In our tests it missed 41 measured formation enthalpies by 0.05 eV per atom on average, and r²SCAN by 0.07. Twelve light insulators' cohesive energies were 0.1 to 0.4 eV per atom below the measurements in Goldzak et al. (2022). VASP gives the exchange and correlation energies. In a second check, our DFT code repeats them for the crystal and most elements, but no free atom. Our own scripts combine and extrapolate runs with several cutoffs, k-meshes, boxes and frozen cores.", "caveats": ["In our tests the RPA bound most nonmagnetic oxides and fluorides too weakly, usually by under 0.1 eV per atom, and at worst by about 0.2.", "The error is judged from the changes with the k-mesh and from tests against a second program. The cohesive energy's error also has an allowance for the free atoms, which is largest, and partly a guess, for an open d shell. Both errors leave out the RPA's own error.", "The RPA's orbitals, r²SCAN's and not PBEsol's, were chosen here partly because they matched measured energies and volumes slightly better, in tests that may have included this crystal."]}, "notes": ["VASP calculated the energy by the RPA, with exact exchange, on r²SCAN's orbitals, for the structure that r²SCAN relaxed, and moved no atom.", "The error is judged from the changes with the k-mesh and from tests against a second program. The cohesive energy's error also has an allowance for the free atoms, which is largest, and partly a guess, for an open d shell. Both errors leave out the RPA's own error. Between two forms of one formula the elements cancel, which usually leaves an error of 0.01 to 0.025 eV per atom. The calculations went as far as 216 k-points for AgF."], "structure": {"cell": {"a": 4.921}, "sites": [["Ag", "4a", 0, 0, 0], ["F", "4b", 0.5, 0.5, 0.5]], "relaxed_in": "r²SCAN", "starting_structure": "a measured one from the Crystallography Open Database"}, "values": {"formation_energy_by_the_RPA_in_eV_per_atom": -1.02, "cohesive_energy_by_the_RPA_in_eV_per_atom": 2.76}, "notes_on_the_results": {"notes": ["Formation energy by the RPA: −1.02 ± 0.03 eV per atom, from fcc Ag (space group Fm-3m) and F₂ molecules, whose energies were found beforehand. Solid Ag is as r²SCAN+rVV10 relaxed it.", "r²SCAN itself gives a formation energy of −1.139 eV per atom. In our tests the RPA bound most nonmagnetic oxides and fluorides too weakly, usually by under 0.1 eV per atom, and at worst by about 0.2.", "Cohesive energy by the RPA: 2.76 ± 0.07 eV per atom, from free atoms, without zero-point motion. For comparison, it gives 2.74 for fcc Ag and 0.72 for F₂ molecules, in eV per atom.", "r²SCAN itself gives a cohesive energy of 3.01 eV per atom. On the same structure as the RPA, exact exchange alone gives 1.4 eV per atom."], "on_the_method": {"uncertainty_of_the_calculation": {"formation energy": "0.03 eV per atom", "cohesive energy": "0.07 eV per atom"}}}, "run_times": {"this_calculation": ["Choice of k-meshes: 1 s on 4 vCPUs (AMD EPYC).", "VASP, r²SCAN ground state (2 atoms, 18×18×18 k-mesh): 54 s on 16 vCPUs (AMD EPYC).", "VASP, RPA@r²SCAN total energy with its ground state (2 atoms, 32 k-points, 540 eV cutoff, all bands, 360 eV response cutoff): 3.0 min on 16 vCPUs (AMD EPYC).", "VASP, RPA@r²SCAN total energy at reduced cutoffs with its ground state, 3 runs (2 atoms, 400 eV cutoff, bands to 220 eV, 150 eV response cutoff): from 46 s (32 k-points) to 5.8 min (6×6×6 k-mesh) on 16 vCPUs (AMD EPYC), summing to 8.2 min.", "Together these used 3.2 vCPU-hours."]}}